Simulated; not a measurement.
{"formula": "CaNpRh5P2", "space_group": "P4/mmm", "property": "plasma frequency and Fermi velocity", "method": {"name": "r²SCAN", "program": "The DFT code and BoltzTraP2 26.3.1", "known_error": "In our tests on 28 metals, its plasma frequencies missed the measured ones by 13% in the median and were mostly too high, most of all in the magnets Fe and FeSn, at 1.7 and 2.6 times the measured."}, "notes": ["BoltzTraP2 interpolated the bands from 841 irreducible k-points. The sums over the Fermi surface are at 300 K, without spin–orbit coupling, averaged over magnetic domains. The plasma frequency is Drude's, unscreened. All electrons are taken to have one mean free path λ, which isn't calculated. Correlations that make electrons heavier are left out.", "In reality an actinide's 5f bands are much changed by spin–orbit coupling and by correlation, which are left out, so these figures are only a rough guide wherever those bands reach the Fermi level.", "These are the figures of the magnetic order that is given, and can change much with that order.", "The remaining notes are on the crystal's structure and ground state.", "A partly filled 5f shell has several states in r²SCAN, and a calculation can end in one that is up to 0.1 eV per atom above the lowest, with another gap and another ranking of the magnetic orders. In our tests, r²SCAN's volumes for metals with moments on uranium, plutonium or americium ran from 6% too small to 15% too large.", "The ground state's moments on neptunium are the spins alone, without the orbital moments that spin–orbit coupling brings. The real moments on neptunium, and their order, may be quite different, and in many such metals they vanish.", "DFT can miss strong correlation in the 5f bands of neptunium, so the real states at the Fermi level may be quite different.", "r²SCAN can give a metal moments that are too large, or that the real one lacks, and can choose the wrong order."], "caution": "The crystal's structure or ground state is in some doubt; see the notes after the results.", "values": {"plasma_frequency_eV": 3.16, "rms_fermi_velocity_1e5_m_per_s": 3.91, "resistivity_times_mean_free_path_1e-16_ohm_m2": 20.9, "lowest_plasma_frequency_eV": 2.82, "highest_plasma_frequency_eV": 3.32, "resistivity_times_mean_free_path_along_best_axis_1e-16_ohm_m2": 19.3, "resistivity_times_mean_free_path_along_worst_axis_1e-16_ohm_m2": 25.2}, "structure": {"cell": {"a": 4.059, "c": 8.795}, "sites": [["Ca", "1a", 0, 0, 0], ["Np", "1b", 0, 0, 0.5], ["Rh", "1d", 0.5, 0.5, 0.5], ["Rh", "4i", 0, 0.5, 0.2623], ["P", "2h", 0.5, 0.5, 0.1392]], "relaxed_in": "r²SCAN", "starting_structure": "a calculated one from the Alexandria database"}, "ground_state": {"method": "r²SCAN", "program": "dft", "energy_above_hull_meV_per_atom": 0, "magnetic_order": "antiferromagnetic", "kind_of_order_is_decided_in_this_method": false}, "notes_on_the_results": {"notes": ["The plasma frequency is 3.32 eV in the ab plane and 2.82 along c, with a root mean square of 3.16. On their own k-mesh, these sums have 0.40 states per eV and atom at the Fermi level.", "The resistivity times λ is 19.3 × 10⁻¹⁶ Ω m² in the ab plane and 25.2 along c, with a harmonic mean of 20.9.", "The remaining notes are on the crystal's structure and ground state.", "The magnetic order is undecided, since the lowest states are too close to rank with confidence.", "In its magnetic order, a distortion strains the crystal by up to 0.2%, which is averaged out in the structure that is given."]}, "run_times": {"this_property": ["r²SCAN single point with band energies, 9 runs (18 atoms, 288 k-points, spin-polarised): from 86 s (bands at 326 k-points) to 5.0 min (bands at 320 k-points) on 16 vCPUs, summing to 25 min.", "BoltzTraP2, band interpolation and Boltzmann transport, 4 runs (18 atoms, 16 bands): from 3 s (56 irreducible k-points) to 7 s (841 irreducible k-points) on 4 vCPUs (AMD EPYC), summing to 17 s.", "Together these used 6.6 vCPU-hours."]}}